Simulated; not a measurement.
{"fragment": "SiH3Cl", "formula": "SiH3Cl", "face": "Mo(110)", "about": "Part of a network of reactions for the thermal atomic layer deposition of Mo on itself. The slab was cut from the crystal at rev-vdW-DF2's lattice (a = 3.149 Å), and is 6.7 Å thick, with its lowest 50% of atoms held. In rev-vdW-DF2's tests of this slab with Cl, CO and an adatom, a finer k-mesh than the energies' moved an energy of adsorption by up to 0.03 eV (1.5%), a wider cell (where the site was the same) by 0.02 eV (0.8%), and more held layers by 0.02 eV (0.9%), where the percentages are of those energies' mean size. ", "method": "Plane-wave PAW DFT. rev-vdW-DF2 made the structures and vibrations, from starts that learned potentials proposed, and r²SCAN+rVV10, optB88-vdW and RPBE are single points on those structures. optB88-vdW is close kin to rev-vdW-DF2, so their agreement shows little, and RPBE has no dispersion, so it binds large fragments too weakly. A star marks what is adsorbed. Each fragment is alone in its cell on a clean face, where a film that grows is crowded and rough. Energies are electronic, with no zero-point energy unless they say so. The slab is Mo64, with its lowest 32 atoms held, in a cell of 1.12 nm² by 25 Å, with a dipole correction. Its k-mesh is 2×2 shifted for structures and 3×3 for energies, which are extrapolated from a Gaussian smearing of 0.2 eV. Each energy had a search for lower electronic states. rev-vdW-DF2's also tested for a magnet, and the other methods have spin only where it found one. Free molecules and solids were relaxed in rev-vdW-DF2 too, in cells and meshes of their own, and each method has one cutoff for them and the slab. Atoms count as bonded within 1.22 times the sum of their covalent radii plus 0.1 Å, and hollows of different stacking aren't told apart. Wavenumbers are with the slab held still, so by the reduced mass the stretch of a bond to one of its atoms is too low, by up to about half where that atom is much the lighter.", "search": "The learned potential PET-MAD relaxed 40 starts, which were made by bringing the free molecule down onto the face, and as that could put its centre on the slab, 24 more that were docked. It then tried 16 changes to the lowest. Another learned potential relaxed 96 more starts. DFT relaxed 3 of the proposed structures.", "known_errors": ["Against 9 binding energies of H, O and small molecules on Ru, Rh and Ir, derived from measurements, the mean absolute error was 0.33 eV (29% of the mean size) in rev-vdW-DF2, 0.49 (43%) in r²SCAN+rVV10, 0.33 (29%) in optB88-vdW and 0.29 (25%) in RPBE. In rev-vdW-DF2, all of them were too strong. RPBE's error is mostly that of NH₃ and two alkanes, which it binds too weakly or not at all. In rev-vdW-DF2, 7 differences between them of over 0.2 eV (0.61 on average) were 25% off, and 100% had the right sign. So rev-vdW-DF2 missed our pass mark (0.2 eV and 25%, with differences under 50% off and 85% right in sign). Trends between faces are barely tested. No measured case had a halogen, a precursor or a large ligand, or was on Mo or a compound.", "A random 75 early fragments were searched again, about three times as hard and from another seed. In rev-vdW-DF2 that found a state over 0.1 eV lower (3% of a mean formation energy) in 6 of them, by at most 0.8 eV. The larger ones among them had had about 50 to 65 starts on PET-MAD, where later ones have 112."], "first_starts_that_became_something_else_on_PET-MAD": {"SiH* + Cl* + 2 H*": 16, "SiH2* + Cl* + H*": 12, "SiH2Cl* + H*": 5, "SiCl* + 3 H*": 4, "others": 1}, "adsorption_energy_eV": {"reaction": "SiH3Cl(g) → SiH3Cl*", "rev-vdW-DF2": -2.51, "r²SCAN+rVV10": -2.84, "optB88-vdW": -2.33, "RPBE": -1.82, "range": "1.02 eV, 43% of their mean size (0.51 eV without RPBE)", "signs": "agree"}, "formation_energy_eV": {"reaction": "SiH4(g) + HCl(g) → SiH3Cl* + H2(g)", "rev-vdW-DF2": -3.27, "r²SCAN+rVV10": -3.63, "optB88-vdW": -3.12, "RPBE": -2.5, "range": "1.13 eV, 36% of their mean size (0.51 eV without RPBE)", "signs": "agree"}, "desorption": {"about": "Whole, by detailed balance with an ideal gas, assuming that every collision sticks with no barrier, on 15 sites a nm². It may react sooner. The adsorbate's atoms vibrate harmonically on a rigid slab, with imaginary modes and those under 50 cm⁻¹ raised to that, which understates the entropy of what is loosely bound.", "°C": [200, 300, 400], "rev-vdW-DF2_zero_point_change_on_adsorbing_eV": -0.06, "free_energy_of_adsorption_at_10_Pa_eV": {"rev-vdW-DF2": [-1.36, -1.11, -0.86], "r²SCAN+rVV10": [-1.69, -1.44, -1.2], "optB88-vdW": [-1.18, -0.93, -0.68], "RPBE": [-0.66, -0.42, -0.17]}, "log10_rate_constant_per_s": {"rev-vdW-DF2": [-10.5, -5.8, -2.6], "r²SCAN+rVV10": [-14.0, -8.7, -5.0], "optB88-vdW": [-8.5, -4.2, -1.2], "RPBE": [-3.1, 0.3, 2.6], "range": [10.9, 9.0, 7.6], "range_without_RPBE": [5.5, 4.5, 3.8]}}, "in_rev-vdW-DF2": {"bonded": "Si to 3 Mo; H to 1 Mo (×3)", "bonds_to_the_slab_Å": {"Si1–Mo(s)": [2.5, 2.5, 2.61], "H2–Mo(s)": [1.82], "H3–Mo(s)": [1.82], "H4–Mo(s)": [1.87]}, "own_bonds_Å": {"Si1–H2": 1.75, "Si1–H3": 1.76, "Si1–H4": 1.7, "Si1–Cl5": 2.07}, "bader_charge_e": -0.71, "bader_charges_e": {"Si1": 1.51, "H2": -0.48, "H3": -0.48, "H4": -0.54, "Cl5": -0.73}, "work_function_eV": {"clean": 4.84, "with_it": 5.01}, "d_band_centre_of_the_bonded_atoms_when_clean_eV": -0.21, "largest_move_of_a_slab_atom_Å": 0.13, "wavenumbers_cm-1": "51 63 197 228 245 318 345 560 609 889 953 1112 1408 1558 1567", "structure_Å": "Si1 0.00 0.00 1.89; H2 -0.93 -1.49 1.81; H3 1.08 1.38 1.81; H4 -1.39 0.98 1.91; Cl5 0.22 -0.15 3.94; Mo(s) 1.36 1.00 0.05; Mo(s) -0.50 -1.61 0.05; Mo(s) -1.51 1.06 0.05"}, "doubts": ["Some of these results are doubtful; see the notes after them."], "notes_on_the_results": {"doubts": ["In DFT 2 of its 3 starts didn't stay whole, and the lowest of those became SiH2* + Cl* + H*, so this minimum may be a high and short-lived one, whose energy is no guide to how strongly the face binds it."]}, "run_times": ["a search for a fragment's poses with the learned potential PET-MAD (69 atoms): 214 s on 16 vCPUs (AMD EPYC).", "relaxations with a learned potential, and not DFT (69 atoms): 16 s on one shared H100.", "rev-vdW-DF2 relaxation of a slab, 4 runs (64 to 69 atoms): 29 to 141 s each on 16 vCPUs (AMD EPYC).", "rev-vdW-DF2 single point on a slab, with a search for lower electronic states, 3 runs (64 to 69 atoms): 20 to 281 s each on 16 vCPUs (AMD EPYC).", "r²SCAN+rVV10 single point on a slab, with a search for lower electronic states, 2 runs (64 to 69 atoms): 122 to 166 s each on 16 vCPUs (AMD EPYC).", "optB88-vdW single point on a slab, with a search for lower electronic states, 2 runs (64 to 69 atoms): 41 to 47 s each on 16 vCPUs (AMD EPYC).", "RPBE single point on a slab, with a search for lower electronic states, 2 runs (64 to 69 atoms): 39 to 45 s each on 16 vCPUs (AMD EPYC).", "rev-vdW-DF2 force constants of an adsorbate by finite differences in the DFT code (69 atoms): 467 s on 16 vCPUs (AMD EPYC)."]}